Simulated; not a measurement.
{"formula": "Ag2AlBSe4", "space_group": "I-4", "property": "point defect", "of": {"defect": "B vacancy"}, "method": {"name": "HSE06 supercell at one k-point, with the atoms held where r²SCAN left them after a search in PBEsol, and corrected for its size", "program": "VASP 6.6.1, with our DFT code for the band gap and the permittivities, and pydefect 0.10.1 for the correction"}, "notes": ["Charges from +3 to −3 were calculated, in a supercell of 48 atoms whose images lie 10.6 Å apart. There, at one mean-value k-point, away from Γ, VASP relaxed 32 defect structures with PBEsol, and then, with r²SCAN, the best at each charge that the defect held. A relaxation stops, often at its first step in the second functional, once it is predicted to gain under 4 meV more in the first or 8 meV in the second, and that gain is counted. One that runs out of steps may have up to 50 meV left. The size correction (after Kumagai and Oba) uses a static permittivity of 8.7 to 9.8 by axis.", "At a charge of −1 or above, the vacancy's holes can bond the anions around it in many ways. So further starting structures brought those anions together, or moved one towards the empty site. The most promising new structures, if any, were also relaxed in r²SCAN, and count where it finds them clearly lower. A still lower one isn't ruled out.", "The remaining notes are on the crystal's structure and ground state.", "r²SCAN puts Cu's and Ag's filled d levels too high, so such a compound's gap is typically 0.6 to 1.1 eV too narrow, and can close."], "caution": "Some of these results are doubtful; see the notes after them.", "structure": {"cell": {"a": 5.87, "c": 10.145}, "sites": [["Ag", "2a", 0, 0, 0], ["Ag", "2c", 0, 0.5, 0.25], ["Al", "2b", 0, 0, 0.5], ["B", "2d", 0, 0.5, 0.75], ["Se", "8g", 0.191, 0.2773, 0.635]], "relaxed_in": "r²SCAN", "starting_structure": "a calculated one from the Alexandria database"}, "values": {"host_band_gap_eV": 2.36, "stable_charges": [0, -1, -2, -3], "transition_levels": [{"charges": "0/-1", "above_valence_band_eV": 0.59, "below_conduction_band_eV": 1.77}, {"charges": "-1/-2", "above_valence_band_eV": 1.14, "below_conduction_band_eV": 1.22}, {"charges": "-2/-3", "above_valence_band_eV": 1.35, "below_conduction_band_eV": 1.01}]}, "ground_state": {"method": "r²SCAN", "program": "our DFT code", "energy_above_hull_meV_per_atom": 37, "magnetic_order": "none"}, "notes_on_the_results": {"notes": ["VASP then ran HSE06 on seven of the defect's structures and on the perfect cell, with the atoms held. Those are the states that were stable in r²SCAN or might become so, and the hybrid hasn't tested any other charge. The valence-band top is the perfect cell's highest level, moved by r²SCAN's step from its k-point to the true top, and the gap of 2.4 eV is HSE06's by our DFT code.", "As the Fermi level rises through the gap, the defect's charge goes from 0 to −1, then −2, then −3. (0/−1) lies 0.59 eV above the valence-band top and 1.77 eV below the conduction-band bottom. (−1/−2) lies 1.14 eV above the valence-band top and 1.22 eV below the conduction-band bottom. (−2/−3) lies 1.35 eV above the valence-band top and 1.01 eV below the conduction-band bottom. No positive state was found to be stable in the gap (though the crossing (+3/0) lies only 0.05 eV inside the valence band).", "Counting from the valence-band top, the study from r²SCAN's energies, in the same gap, has (0/−1) at 0.77 eV; (−1/−2) at 0.87 eV; (−2/−3) at 1.50 eV. Not all of that study's levels are settled.", "At a charge of −3, its 4 nearest Se (at first 2.08 Å away) move about 0.1 Å outwards. At a charge of −2, with one unpaired electron and 44% of the atoms' spin on two Se, its 4 nearest Se (at first 2.08 Å away) move about 0.05 Å outwards. At a charge of −1, its 4 nearest Se (at first 2.08 Å away) move by up to 0.2 Å outwards and 0.3 Å inwards, and two Se have formed a bond of 2.50 Å. At a charge of 0, with one unpaired electron and 62% of the atoms' spin on three Se and one Ag, its 4 nearest Se (at first 2.08 Å away) move by up to 0.2 Å outwards and 0.3 Å inwards, and two Se have formed a bond of 2.49 Å.", "The charge −2 is stable by only 0.11 eV, which is within this method's error, so it may not be stable at all."], "on_the_method": {"known_error": "This sort of defect wasn't checked systematically, but donors' levels deeper than 0.1 eV were 0.3 eV from measured ones on average, and anion vacancies' 0.5 eV."}}, "run_times": {"this_property": ["Our DFT code, r²SCAN single point (8 atoms, 4×4×4 k-mesh): 5 s on 4 vCPUs (AMD EPYC 9R45).", "Our DFT code, HSE06 single point with band energies (8 atoms, 4×4×4 k-mesh, bands at 1 k-point): 47 s on 16 vCPUs (AMD EPYC).", "Our DFT code, r²SCAN single point with band energies (8 atoms, 5×5×5 k-mesh, bands at 4 k-points): 10 s on 4 vCPUs (AMD EPYC).", "Our DFT code, r²SCAN DFPT Γ-point phonons, permittivity and Born charges with their ground state (8 atoms, 5×5×5 k-mesh, further k-points of its own for the field's response): 48 s on 16 vCPUs (AMD EPYC).", "pydefect, finite-size charge corrections, 52 runs: 2 to 3 s each on 4 vCPUs, summing to 1.9 min.", "Its runs, timed or not, include those on the perfect crystal, and the semilocal search for the defect's structures."]}}